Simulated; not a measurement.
{"formula": "Cd5OS4", "space_group": "I-4m2", "property": "point defect", "of": {"defect": "Co on Cd's site", "site": ["Cd", "4e", 0, 0, 0.2165]}, "method": {"name": "r²SCAN supercell at one k-point, searched from several starting structures in PBEsol, relaxed in VASP, given its energies by single points in our DFT code, corrected for its size, and set against HSE06's band edges", "program": "VASP 6.6.1 for the supercells' structures, with our DFT code for their energies, our DFT code for the band edges and the permittivity, and pydefect 0.10.1 for the correction", "known_error": "Twenty-nine levels of Ti to Cu, nearly all in tetrahedral semiconductors, were 0.2 eV from measured ones on average, but both in gaps of over 3.5 eV were 0.8 too high; formation energies were 0.5 eV off for Schottky and Frenkel pairs, nearly all in halides, and a like calculation of neutral oxygen vacancies was 0.8 eV off. All those tests but the oxygen vacancies' had VASP's energies for the supercells, and not our DFT code's. The cells weren't relaxed again in our DFT code, which would usually change the energies only slightly. A capture's relaxation and emission peak are more sensitive to that."}, "notes": ["The remaining notes are on the crystal's structure and ground state.", "The gap of an oxide of Zn, Cd, In or tetravalent Sn in r²SCAN is often half the real one."], "caution": "Some of these results are doubtful; see the notes after them.", "values": {"host_band_gap_eV": 1.74, "stable_charges": [2, 1, 0], "further_charges_may_be_stable": true, "transition_levels": [{"charges": "+2/+1", "above_valence_band_eV": 0.02, "below_conduction_band_eV": 1.73}, {"charges": "+1/0", "above_valence_band_eV": 1.01, "below_conduction_band_eV": 0.73}], "formation_energy_with_fermi_level_at_valence_band_top_eV": {"+3": 0.36, "+2": -0.44, "+1": -0.43, "0": 0.58}, "formation_energy_with_fermi_level_in_mid_gap_eV": 0.44, "growth_for_these_energies": {"favours_the_defect": "most", "chemical_potentials_from_elements_at_0_K_eV": {"Co": 0.0, "Cd": -0.13}, "in_equilibrium_with": ["the phases into which the crystal would decompose, in its place", "elemental Co", "solid CdO from the Materials Project", "solid Co₃O₄ from the Materials Project"]}, "unpaired_electrons": {"+2": 5, "+1": 4, "0": 3}, "capture_of_a_carrier": {"charge_before": 0, "captures": "hole", "zero_phonon_line_eV": 1.01, "relaxation_energy_eV": null, "mean_phonon_energy_meV": null, "huang_rhys_factor": null, "classical_barrier_to_nonradiative_capture_eV": null, "emission_peak_if_radiative_eV": null, "emission_width_at_300_K_eV": null}}, "structure": {"cell": {"a": 4.093, "c": 27.639}, "sites": [["Cd", "2a", 0, 0, 0], ["Cd", "4e", 0, 0, 0.2165], ["Cd", "4e", 0, 0, 0.3913], ["O", "2c", 0, 0.5, 0.25], ["S", "4f", 0, 0.5, 0.0543], ["S", "4f", 0, 0.5, 0.6627]], "relaxed_in": "r²SCAN", "starting_structure": "a calculated one, made by putting other elements into a structure from the Materials Project or the Crystallography Open Database and relaxing it with the learned potential PET-OMat"}, "ground_state": {"method": "r²SCAN", "program": "our DFT code", "energy_above_hull_meV_per_atom": 48, "magnetic_order": "none"}, "notes_on_the_results": {"notes": ["Charges from +3 to −1 were calculated, in a supercell of 90 atoms whose images lie 12.3 Å apart. There, at one mean-value k-point, away from Γ, VASP relaxed 28 defect structures with PBEsol, and then, with r²SCAN, the best at each charge that the defect held. A relaxation stops, often at its first step in the second functional, once it is predicted to gain under 4 meV more in the first or 8 meV in the second, and that gain is counted. One that runs out of steps may have up to 50 meV left. The size correction (after Kumagai and Oba) uses a static permittivity of 9.7 to 10.2 by axis. Of three sites it is on the one that is lowest at a charge of +1, by 0.39 and 0.45 eV in PBEsol. Its other charges were started only there, and on another site its levels may differ.", "Aligned by the mean electrostatic potential, HSE06's valence-band top lies 0.40 eV below r²SCAN's, and its conduction-band bottom 0.18 eV above r²SCAN's, whose gap is 1.16 eV with the supercell's settings. Unless it is said below, a deep level stays put while those edges move, so its depth changes by that edge's shift.", "The formation energies and levels are from single points in our DFT code with r²SCAN, at the same k-point, on the structures that VASP relaxed: the perfect cell's and the defect's at charges of +3, +2, +1, 0 and −1. The elements' energies are our DFT code's too, as the chemical potentials are. The structures, the spins, the orbitals that decide which states count and the relaxation that follows a capture are VASP's. So are r²SCAN's own gap and band edges above.", "At a charge of +1, with four unpaired electrons and 76% of the atoms' spin on one Co, it has 2 O at 1.82 Å and 2 S at 2.34 Å, where Cd had 2 O at 2.25 Å and 2 S at 2.53 Å. At a charge of 0, with three unpaired electrons and 89% of the atoms' spin on one Co, it has 2 O at 1.97 Å and 2 S at 2.33 Å, where Cd had 2 O at 2.25 Å and 2 S at 2.53 Å. At a charge of +2, with five unpaired electrons and 64% of the atoms' spin on one Co, it has 2 O at 1.76 to 1.82 Å and 2 S at 2.29 Å, where Cd had 2 O at 2.25 Å and 2 S at 2.53 Å, and one Cd atom has moved 0.8 Å away from the defect's site.", "These energies put the crystal 48 meV per atom above its competing phases of other formulas, so it is taken as level with them, which narrows the chemical potentials' range or fixes them.", "At a charge of 0 the defect can capture a hole from the valence-band top, which frees 1.01 eV. The energy that the atoms then give to phonons is uncertain, since before they move the captured carrier may lie partly in a band, so it isn't given, and nor is what follows from it. Any error in HSE06's gap passes into these energies. Transitions within Co's own d or f shells weren't calculated.", "Where Co has a partly filled d or f shell, its levels are less sure, since r²SCAN misplaces such a shell. At a charge of +3 a state with four unpaired electrons lay lowest in PBEsol, but had some of its charge in a band. So the one that was kept, with no unpaired electrons, may be an excited state, and that charge more stable than it seems. That near the valence-band top, and at so high a charge, (+2/+1) may not lie in the gap at all, given the error of the correction for the cell's size.", "With the Fermi level at the valence-band top, the formation energy is 4.58 eV at a charge of −1. By these runs that charge is never stable, and in a larger cell the defect may not keep it.", "O₂ is taken as no richer than at 1000 K and 1 bar, and all else is at 0 K. With the Fermi level less than 0.43 eV above the valence-band top its energy is below zero, so it would form until it had pushed the Fermi level back.", "At a charge of +3, where it isn't stable, the last carriers may be the band's own, which only so small a cell holds near the defect. The level (+2/+1) lies inside r²SCAN's own valence band, and would leave the gap if it moved with that edge to HSE06's. Only the nearest neighbours are listed, so longer bonds may be left out."]}, "run_times": {"this_property": ["Our DFT code, r²SCAN single point (10 atoms, 49 k-points): 9 s on 4 vCPUs (AMD EPYC).", "Our DFT code, HSE06 single point with band energies (10 atoms, 81 k-points, bands at 1 k-point): 65 s on 16 vCPUs (AMD EPYC).", "Our DFT code, r²SCAN single point with band energies (10 atoms, 147 k-points, bands at 4 k-points): 14 s on 4 vCPUs (AMD EPYC).", "Our DFT code, r²SCAN DFPT Γ-point phonons, permittivity and Born charges with their ground state (10 atoms, 128 k-points, further k-points of its own for the field's response): 92 s on 16 vCPUs (AMD EPYC).", "pydefect, finite-size charge corrections, 32 runs: 2 to 4 s each on 4 vCPUs (AMD EPYC), summing to 88 s.", "Our DFT code, r²SCAN single point, 6 runs (90 atoms, 1 k-point): from 1.8 min (charged cell) to 4.2 min (spin-polarised, charged cell) on 4 vCPUs (Intel Xeon), summing to 17 min.", "Its runs, timed or not, include those on the perfect crystal, and any on an element, but not those behind its hull of competing phases."]}}